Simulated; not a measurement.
{"formula": "CaAu2Al5", "space_group": "Immm", "property": "electric field gradients and quadrupole couplings", "method": {"name": "r²SCAN", "program": "dft", "known_error": "These runs use's own PAW data, which differ from the ground state's."}, "notes": ["The gradients are for atoms at rest. Vzz is the tensor's principal value of largest size. A coupling is the size of eQVzz/h, for the isotope's tabulated quadrupole moment Q (Stone, IAEA, INDC(NDS)-0833, 2021). A site's number counts its element's sites in the structure's order.", "Spin–orbit coupling is left out, which can move the gradients at and beside Au. In our tests it moved some heavy elements' by next to nothing, and Bi's in Bi₂Se₃ by over half."], "caution": "Some of these results are doubtful; see the notes after them.", "values": {"sites": {"Ca": {"Vzz_1e21_V_per_m2": 3.25, "asymmetry": 0.01, "isotope": "43Ca", "quadrupole_coupling_size_MHz": 3.21, "highest_NQR_line_MHz": 0.687}, "Au": {"Vzz_1e21_V_per_m2": -5.8, "asymmetry": 0.69, "Vzz_axis": "along b", "isotope": "197Au", "quadrupole_coupling_size_MHz": 76.7, "highest_NQR_line_MHz": 41.3}, "Al1": {"Vzz_1e21_V_per_m2": -2.38, "asymmetry": 0.27, "isotope": "27Al", "quadrupole_coupling_size_MHz": 8.45, "highest_NQR_line_MHz": 2.5}, "Al2": {"Vzz_1e21_V_per_m2": -1.63, "asymmetry": 0.14, "isotope": "27Al", "quadrupole_coupling_size_MHz": 5.78, "highest_NQR_line_MHz": 1.73}}}, "structure": {"cell": {"a": 4.064, "b": 7.524, "c": 9.856}, "sites": [["Ca", "2a", 0, 0, 0], ["Au", "4j", 0.5, 0, 0.2444], ["Al", "2d", 0.5, 0, 0.5], ["Al", "8l", 0, 0.1865, 0.3546]], "relaxed_in": "r²SCAN", "starting_structure": "a calculated one from the Open Quantum Materials Database"}, "ground_state": {"method": "r²SCAN", "program": "dft", "energy_above_hull_meV_per_atom": 26, "magnetic_order": "none"}, "notes_on_the_results": {"notes": ["At Au, a coarser mesh of k-points changes the gradient by 6%.", "By Löwdin's projections in the DFT code, Au's d orbitals hold 9.53 electrons, and dxy + dx²−y² − (dxz + dyz)/2 − dz² is +0.02, with z along the axis of Vzz. These counts move charge from anions to cations, so they compare only between sites with like neighbours, and to about 0.03 electron. A positive imbalance makes Vzz more positive, but uneven p orbitals, which aren't counted, often outweigh it.", "The gradient at Au is less sure than the known error says. Those of linear gold(I) were 11 to 38% too small, and those of square-planar gold(III) up to 1.9 mm/s off, most of all where the measured one is near zero.", "At Ca, Al1 and Al2, a coarser mesh of k-points may change the gradient by up to a quarter, or by 0.04 × 10²¹ V/m² where it is small."]}, "run_times": {"this_property": ["r²SCAN single point with electric field gradients (8 atoms, 2,880 k-points): 2.5 min on 4 vCPUs (Intel Xeon).", "r²SCAN single point with electric field gradients on a coarser k-mesh as a check (8 atoms, 1,536 k-points): 48 s on 4 vCPUs (Intel Xeon).", "r²SCAN single point (8 atoms, 576 k-points): 18 s on 4 vCPUs (AMD EPYC).", "Together these used 15 vCPU-minutes."]}}